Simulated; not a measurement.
{"formula": "NaYbS2", "space_group": "R-3m", "property": "surface energy and work function", "of": {"face": "(0 0 0 1)", "termination": "half a plane of Na, with S at 1.79 Å beneath it as cut"}, "method": {"name": "r²SCAN on a slab", "program": "dft", "known_error": "In our r²SCAN tests on four faces of Fe and Ni, work functions were 0.25 to 1.0 eV too low, and Fe's mean surface energy matched measurement; other magnets' are untested."}, "notes": ["The slab was started in the crystal's magnetic order, and no other was tried at the face.", "Its f electrons can settle in other orbitals than the crystal's, which isn't checked directly. In our tests that moved a metal's surface energy by about 0.1 J/m², and made an oxide's far too high.", "The surface stress is rough: in our test on one face of a metal, it went from 0.8 to 1.9 N/m with the mesh and the thickness.", "The moments are sizes, for each element's outermost atoms, however deep those lie. Each is within a sphere whose radius is about 0.4 of its atom's shortest bond, so a change in that bond at the face changes the value by that alone.", "The cut leaves half of one plane on each side, and a face that ends in a whole plane can have very different values.", "The cut breaks 22.2 Na–S (2.90 Å) bonds per nm², for the two new faces together.", "The slab is bare and stoichiometric. A learned potential (PET-OMat) chose its cut and starting positions, from which r²SCAN relaxed it. A reconstruction may have been missed, and no other thickness was tried.", "The values leave out spin–orbit coupling.", "The remaining notes are on the crystal's structure and ground state.", "r²SCAN binds trivalent Yb too weakly, by about 0.6 eV for each Yb atom beyond its usual error, and divalent YbCl₂ by 0.4, in our tests against measurement. It also puts Yb's filled 4f levels too high, which narrows the gap of a compound of divalent Yb or closes it.", "r²SCAN can give a metal moments that are too large, or that the real one lacks, and can choose the wrong order."], "caution": "The crystal's structure or ground state is in some doubt; see the notes after the results.", "structure": {"cell": {"a": 3.95, "c": 19.53}, "sites": [["Na", "3a", 0, 0, 0], ["Yb", "3b", 0, 0, 0.5], ["S", "6c", 0, 0, 0.2415]], "relaxed_in": "r²SCAN", "starting_structure": "a measured one from the Crystallography Open Database", "slab": {"atoms": 32, "thickness_A": 13.0, "surface_cell": {"a": 6.84, "b": 7.9, "gamma": 90.0}}}, "values": {"surface_energy_J_per_m2": 0.58, "work_function_eV": 3.16, "tensile_surface_stress_averaged_over_directions_N_per_m": -0.4, "outer_atoms_move_out_from_slab_middle_A": {"Na": -0.41}, "moment_within_spheres_of_topmost_atoms_μB": {"Yb": 0.75}, "their_moment_within_spheres_in_the_crystal_μB": {"Yb": 0.76}}, "ground_state": {"method": "r²SCAN", "program": "dft", "energy_above_hull_meV_per_atom": 0, "magnetic_order": "antiferromagnetic"}, "notes_on_the_results": {"notes": ["The remaining notes are on the crystal's structure and ground state.", "Learned potentials relaxed some other structures of this formula and put them higher, and DFT didn't calculate them, so one may still be lower.", "With an open 4f shell on Yb, the crystal may really have a gap: in our tests r²SCAN left none in NaYbS₂, to which HSE06 gave 2.2 eV."]}, "run_times": {"this_property": ["The learned potential PET-OMat, first guess at the structure, which DFT may not use (16 atoms): 7 s on 4 vCPUs (AMD EPYC).", "The learned potential PET-OMat, screening and relaxations of candidate slabs, 4 runs: from 26 s (at most 96 atoms, 1 face) to 2.2 min (at most 96 atoms, 12 faces) on 16 vCPUs, summing to 4.8 min.", "r²SCAN relaxation in a fixed cell, 4 runs (spin-polarised, cell with vacuum): from 68 s (32 atoms, 25 k-points, 4 steps) to 7.6 min (64 atoms, 15 k-points, 5 steps) on 16 vCPUs (Intel Xeon), summing to 15 min.", "r²SCAN single point, 7 runs (spin-polarised): from 41 s (16 atoms, 700 k-points) to 13 min (64 atoms, 35 k-points, cell with vacuum) on 16 vCPUs, summing to 31 min.", "Together these used 13 vCPU-hours.", "These runs were for 4 cuts of its faces together."]}}